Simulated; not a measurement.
{"formula": "BiInS2", "space_group": "R-3m", "property": "Seebeck coefficient against doping and temperature", "of": {"carriers": "holes"}, "method": {"name": "Boltzmann equation at a constant relaxation time, on r²SCAN's bands with spin–orbit coupling and without rVV10", "program": "The DFT code and BoltzTraP2 26.3.1", "known_error": "In our tests on six undoped semimetals at 300 K, it had the wrong sign in four, and missed the measured coefficients by 9 to 177 μV/K. In later tests with the DFT code on ScAs and WSi₂, whose bands overlap by over 1 eV, it had the right signs, and missed their small coefficients by up to 7 μV/K. Our only test on a doped crystal whose bands overlap by over 0.1 eV in r²SCAN was Cu₃SbSe₄, which is really a semiconductor, and there it missed measured coefficients by up to 340 μV/K. Our checks add no k-points between the lines that a note describes, so a value can occasionally be off by several times what they show, above all where many bands cross near an edge, as in a supercell."}, "notes": ["Each mass is that of one parabolic band with as many holes and the same conductivity or Seebeck coefficient. Those are of the holes alone, and count the undoped crystal's own among them. The Seebeck mass is null where no such band was found.", "While one sign of carrier conducts, the coefficient depends on how the relaxation time changes with energy, and not on its length. The second set of values has scattering in proportion to the density of states, which in doped crystals missed measurements by more, nearly always falling short, and sometimes had the wrong sign. Among undoped semimetals it had the measured sign in CoSi, NbP, NbAs, TaAs and ScAs, but on r²SCAN's bands not in Fe₂VAl.", "Doping only moves the Fermi level in the static crystal's bands, which is crude at 10²¹ per cm³. Phonon drag and polarons are left out, and whether the crystal can be so doped or so heated isn't calculated."], "caution": "Some of these results are doubtful; see the notes after them.", "values": {"net_doping_per_cm3": [1e+18, 1e+19, 1e+20, 1e+21], "seebeck_coefficient_microvolt_per_K": {"300 K": [-1, -1, -2, -2], "600 K": [-3, -3, -3, -4], "900 K": [-5, -5, -5, -7]}, "seebeck_coefficient_with_scattering_by_density_of_states_microvolt_per_K": {"300 K": [0, 0, 0, -1], "600 K": [1, 0, 0, -3], "900 K": [1, 1, 1, -4]}, "seebeck_coefficient_by_axis_microvolt_per_K": {"a": {"300 K": [-1, -1, -1, -2], "600 K": [-3, -3, -3, -4], "900 K": [-4, -4, -4, -6]}, "c": {"300 K": [-8, -8, -7, -3], "600 K": [-31, -31, -27, -7], "900 K": [-71, -71, -65, -20]}}, "conductivity_over_relaxation_time_1e18_per_ohm_m_s": {"300 K": [300, 300, 300, 290], "600 K": [300, 300, 300, 290], "900 K": [300, 300, 300, 290]}, "conductivity_over_relaxation_time_by_axis_1e18_per_ohm_m_s": {"a": {"300 K": [450, 440, 440, 430], "600 K": [440, 440, 440, 430], "900 K": [440, 440, 440, 420]}, "c": {"300 K": [6.7, 6.7, 6.6, 6.0], "600 K": [7.1, 7.1, 6.9, 6.1], "900 K": [8.1, 8.1, 7.8, 6.3]}}, "undoped_seebeck_coefficient_microvolt_per_K": {"300 K": -1, "600 K": -3, "900 K": -5}, "undoped_seebeck_coefficient_with_scattering_by_density_of_states_microvolt_per_K": {"300 K": 0, "600 K": 1, "900 K": 1}, "undoped_seebeck_coefficient_by_axis_microvolt_per_K": {"a": {"300 K": -1, "600 K": -3, "900 K": -4}, "c": {"300 K": -8, "600 K": -32, "900 K": -71}}, "undoped_conductivity_over_relaxation_time_1e18_per_ohm_m_s": {"300 K": 300, "600 K": 300, "900 K": 300}, "undoped_conductivity_over_relaxation_time_by_axis_1e18_per_ohm_m_s": {"a": {"300 K": 450, "600 K": 440, "900 K": 440}, "c": {"300 K": 6.7, "600 K": 7.1, "900 K": 8.1}}, "undoped_carriers_of_each_sign_per_cm3": {"300 K": 3.1e+21, "600 K": 3.1e+21, "900 K": 3.1e+21}, "fermi_level_below_the_valence_band_top_eV": {"300 K": [1.74, 1.74, 1.76, 1.92], "600 K": [1.74, 1.74, 1.76, 1.92], "900 K": [1.74, 1.75, 1.76, 1.92]}, "conductivity_mass_in_electron_masses": {"300 K": [0.68, 0.68, 0.68, 0.71], "600 K": [0.68, 0.68, 0.68, 0.71], "900 K": [0.68, 0.68, 0.68, 0.71]}, "seebeck_mass_in_electron_masses": {"300 K": [null, null, null, null], "600 K": [0.28, 0.28, 0.28, 0.23], "900 K": [0.27, 0.27, 0.26, 0.23]}, "overlap_of_these_bands_eV": 2.83}, "structure": {"cell": {"a": 3.726, "c": 25.308}, "sites": [["Bi", "3a", 0, 0, 0], ["In", "3b", 0, 0, 0.5], ["S", "6c", 0, 0, 0.109]], "relaxed_in": "r²SCAN+rVV10", "starting_structure": "a calculated one from the Alexandria database"}, "ground_state": {"method": "r²SCAN+rVV10", "program": "dft", "energy_above_hull_meV_per_atom": 30, "magnetic_order": "none"}, "notes_on_the_results": {"notes": ["The undoped crystal's own electrons and holes change the coefficient by 10 μV/K or more up to 10²¹ per cm³ at 300 K, up to 10²¹ at 600 K and up to 10²¹ at 900 K, and the second set's often at heavier doping and lower temperature too. Those values, of which some even have their sign reversed, hang on the overlap, and on giving electrons and holes the same relaxation time. r²SCAN can close a real gap. HSE06 gives these bands no gap.", "The bands have an overlap of 2.83 eV, against an overlap of 4.27 eV without spin–orbit coupling. A narrow gap or an overlap can change much with the method, and these results with it.", "Within 0.3 eV of their top, the valence bands have maxima at Γ (one valley).", "The sums count the calculated bands' states within 1.2 eV of the band edges, with BoltzTraP2's limit on the Fermi function's argument (fd._FD_XMAX) set to 60. For the second set, our script finds the mean squared velocity at each energy in bins of 0.005 meV, on up to eight randomly shifted k-meshes.", "BoltzTraP2 interpolated the bands from 2,506 k-points that symmetry leaves distinct, and misses further points in and around the overlap by about 1 meV. The crystal's lattice planes lie up to 8.4 Å apart, so each k-point near a band edge was put on a line of 12 across the zone, at right angles to those planes. As a check, the sums were repeated with lines of half as many, and with a Fourier series that is smoother from one line to the next, and on a coarser mesh of the interpolated bands, each time with other random shifts. That changes the given tables of Seebeck coefficients and conductivities by 1% or less, with a coefficient's size taken as at least 86 μV/K and at most 500.", "If the real crystal has a gap, even HSE06 may leave it too narrow or closed, since the structure was relaxed without one, which can move the bonds that set it.", "The undoped values hang on the overlap, and the coefficient above all on the assumption that electrons and holes have the same relaxation time. At 600 and 900 K the two sets disagree even in its sign, so the bands alone don't settle it.", "The values without an axis are for grains of all orientations side by side. It can conduct under 5% as well along c as it does at best, so the coefficient there is of little use, and a few carriers of the other sign can set it.", "No doping that was calculated gives the coefficient the carriers' own sign, so they have no power factor."]}, "run_times": {"this_property": ["r²SCAN single point, 2 runs (4 atoms): 5 s (100 k-points) and 14 s (2,700 k-points) on 4 vCPUs (AMD EPYC).", "r²SCAN single point with band energies (4 atoms, 512 k-points, bands at 267 k-points): 13 s on 4 vCPUs (AMD EPYC).", "r²SCAN+SOC single point with band energies, 4 runs (4 atoms, 578 k-points): from 9 s (bands at 49 k-points) to 21 s (bands at 292 k-points) on 16 vCPUs, summing to 61 s.", "r²SCAN+SOC single point with band energies, 7 runs (4 atoms, 578 k-points): from 54 s to 1.9 min (both of those: bands at 240 k-points) on 4 vCPUs (Intel Xeon), summing to 9.2 min.", "BoltzTraP2, band interpolation and Boltzmann transport, 3 runs (4 atoms, 9 bands): from 2.6 min to 4.3 min (both of those: 2,506 irreducible k-points) on 16 vCPUs (AMD EPYC), summing to 9.9 min.", "BoltzTraP2, band interpolation and Boltzmann transport (4 atoms, 9 bands, 2,506 irreducible k-points): 77 s on 4 vCPUs (AMD EPYC).", "BoltzTraP2, band interpolation and search for valleys (4 atoms, 9 bands, 830 irreducible k-points): 34 s on 4 vCPUs (Intel Xeon).", "Together these used 3.7 vCPU-hours."]}}